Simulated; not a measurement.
{"formula": "MgSb2Se4", "space_group": "C2/m", "property": "band gap under pressure", "method": {"name": "r²SCAN+rVV10, from cells of slightly less and more volume with the shape and atoms relaxed, at 0 K", "program": "dft", "known_error": "In our tests of r²SCAN on nine mostly stiff crystals without moments, the gap's dE/d ln V was on average 1.0 eV from the measured one and its dE/dP 7 meV per GPa, though a soft crystal's error per GPa can be many times that."}, "notes": ["Its molecules, chains or layers are only weakly bound to one another, so the modulus, and any slope per GPa, is rough.", "The slopes leave out spin–orbit coupling, which can change them.", "The remaining notes are on the crystal's structure and ground state.", "Without spin–orbit coupling, a narrow gap in r²SCAN+rVV10 of a compound of Sb, Te, Hg or Tl can be too wide as well as too narrow."], "caution": "Some of these results are doubtful; see the notes after them.", "values": {"gap_slope_with_pressure_meV_per_GPa": null, "gap_slope_with_log_volume_eV": null, "least_direct_gap_slope_with_log_volume_eV": 4.81, "hydrostatic_bulk_modulus_GPa": 13.2}, "structure": {"cell": {"a": 13.222, "b": 3.961, "c": 7.781, "beta": 103.13}, "sites": [["Mg", "2a", 0, 0, 0], ["Sb", "4i", 0.2646, 0, 0.7604], ["Se", "4i", 0.1194, 0, 0.3365], ["Se", "4i", 0.3784, 0, 0.0831]], "relaxed_in": "r²SCAN+rVV10", "starting_structure": "a guess, made by putting other elements into another crystal's structure, and relaxing or resizing it with learned potentials"}, "ground_state": {"method": "r²SCAN+rVV10", "program": "dft", "energy_above_hull_meV_per_atom": 9, "band_gap_eV": 0.93, "band_gap_with_spin_orbit_eV": 0.88, "magnetic_order": "none"}, "notes_on_the_results": {"notes": ["With 2% less and more volume (steps of 0.02 in ln V), and the shape and atoms relaxed, the pressure changes by +0.27 and −0.26 GPa, which is a bulk modulus of 13.2 GPa. Each 1% of volume changes a by 0.12%, b by 0.03% and c by 1.09%, and the angles too.", "The r²SCAN+rVV10 gap changes by −14 meV when squeezed and by +43 meV when stretched. Those make no single slope. The squeezed side alone gives a dE/d ln V of 0.69 eV and the stretched side 2.15, and neither counts as a result.", "The least direct gap changes by −97 meV when squeezed and by +95 meV when stretched, so its dE/d ln V is 4.81 eV and its dE/dP is −364.3 meV per GPa."]}, "run_times": {"this_property": ["r²SCAN+rVV10 relaxation in a fixed cell, 7 runs (7 atoms, 200 k-points): from 11 s (1 step) to 19 s (5 steps) on 16 vCPUs (AMD EPYC), summing to 1.8 min.", "r²SCAN+rVV10 single point with band energies, 3 runs (7 atoms, bands at 58 k-points): from 16 s (60 k-points) to 18 s (120 k-points) on 4 vCPUs (AMD EPYC), summing to 51 s.", "Together these used 32 vCPU-minutes."]}}